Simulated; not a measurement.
{"fragment": "CH2C", "formula": "C2H2", "face": "C54-TiSi₂(131)", "about": "Part of a network of reactions for the thermal atomic layer deposition of TiSi2 on itself. The slab was cut from the crystal at rev-vdW-DF2's lattice (a = 4.805, b = 8.267, c = 8.541 Å), and is 7.5 Å thick, with its lowest 50% of atoms held and Si and Ti outermost. In rev-vdW-DF2 its surface energy is 10% above that of the lowest face that was tried, (111), at chemical potentials midway between those of the film's equilibria with its two neighbouring solids. In rev-vdW-DF2's tests of this slab with Cl, CO and an adatom, a finer k-mesh than the energies' moved an energy of adsorption by up to 0.01 eV (0.8%), a wider cell (where the site was the same) by 0.008 eV (0.5%), and more held layers by 0.01 eV (0.7%), where the percentages are of those energies' mean size. By rev-vdW-DF2's static energies this ending would take up more Si even at the film's Si-poor limit, so a lone fragment here binds to a face that would probably be partly covered. The film is taken to be this form of the crystal, though it may grow in another, or be amorphous.", "method": "Plane-wave PAW DFT. rev-vdW-DF2 made the structures and vibrations, from starts that learned potentials proposed, and r²SCAN+rVV10, optB88-vdW and RPBE are single points on those structures. optB88-vdW is close kin to rev-vdW-DF2, so their agreement shows little, and RPBE has no dispersion, so it binds large fragments too weakly. A star marks what is adsorbed. Each fragment is alone in its cell on a clean face, where a film that grows is crowded and rough. Energies are electronic, with no zero-point energy unless they say so. The slab is Ti24Si48, with its lowest 36 atoms held, in a cell of 1.11 nm² by 22.5 Å, with a dipole correction. Its k-mesh is 2×2 shifted for structures and 3×3 shifted for energies, which are extrapolated from a Gaussian smearing of 0.2 eV. Each energy had a search for lower electronic states. rev-vdW-DF2's also tested for a magnet, and the other methods have spin only where it found one. Free molecules and solids were relaxed in rev-vdW-DF2 too, in cells and meshes of their own, and each method has one cutoff for them and the slab. Atoms count as bonded within 1.22 times the sum of their covalent radii plus 0.1 Å, and hollows of different stacking aren't told apart. Wavenumbers are with the slab held still, so by the reduced mass the stretch of a bond to one of its atoms is too low, by up to about half where that atom is much the lighter.", "search": "The learned potential PET-MAD relaxed 40 starts, which were made by docking it at random sites. It then tried 16 changes to the lowest. Another learned potential relaxed 96 more starts. DFT relaxed 5 of the proposed structures.", "known_errors": ["Against 9 binding energies of H, O and small molecules on Ru, Rh and Ir, derived from measurements, the mean absolute error was 0.33 eV (29% of the mean size) in rev-vdW-DF2, 0.49 (43%) in r²SCAN+rVV10, 0.33 (29%) in optB88-vdW and 0.29 (25%) in RPBE. In rev-vdW-DF2, all of them were too strong. RPBE's error is mostly that of NH₃ and two alkanes, which it binds too weakly or not at all. In rev-vdW-DF2, 7 differences between them of over 0.2 eV (0.61 on average) were 25% off, and 100% had the right sign. So rev-vdW-DF2 missed our pass mark (0.2 eV and 25%, with differences under 50% off and 85% right in sign). Trends between faces are barely tested. No measured case had a halogen, a precursor or a large ligand, or was on Mo or a compound.", "A random 75 early fragments were searched again, about three times as hard and from another seed. In rev-vdW-DF2 that found a state over 0.1 eV lower (3% of a mean formation energy) in 6 of them, by at most 0.8 eV. The larger ones among them had had about 50 to 65 starts on PET-MAD, where later ones have 112."], "formation_energy_eV": {"reaction": "2 CH4(g) → CH2C* + 3 H2(g)", "rev-vdW-DF2": 1.7, "r²SCAN+rVV10": 1.94, "optB88-vdW": 1.68, "RPBE": 2.38, "range": "0.70 eV, 36% of their mean size (0.26 eV without RPBE)", "signs": "agree"}, "in_rev-vdW-DF2": {"bonded": "C to 2 Si and 1 Ti; C to 1 Ti", "bonds_to_the_slab_Å": {"C1–Si(s)": [1.9, 1.9], "C1–Ti(s)": [2.24], "C2–Ti(s)": [2.47]}, "own_bonds_Å": {"C1–C2": 1.39, "C2–H3": 1.09, "C2–H4": 1.1}, "bader_charge_e": -1.63, "bader_charges_e": {"C1": -1.5, "C2": -0.17, "H3": 0.03, "H4": 0.01}, "work_function_eV": {"clean": 4.38, "with_it": 4.26}, "d_band_centre_of_the_bonded_atoms_when_clean_eV": 1.23, "largest_move_of_a_slab_atom_Å": 0.15, "wavenumbers_cm-1": "194 216 373 493 551 652 829 1033 1292 1447 2993 3063", "poses_and_their_eV_above_it_on_the_structures_mesh": [["C to 2 Si and 1 Ti; C to 1 Ti", 0.0], ["C to 1 Si and 2 Ti; C to 1 Ti", 0.15], ["C to 1 Si and 2 Ti; C to 1 Ti", 0.22], ["C to 2 Si and 1 Ti; C to 1 Si", 0.4], ["C to 2 Si and 1 Ti; C to 1 Si and 1 Ti; H to 1 Ti", 0.5]], "structure_Å": "C1 0.00 0.00 1.07; C2 0.50 1.04 1.84; H3 1.52 1.03 2.23; H4 -0.17 1.76 2.32; Ti(s) 0.50 1.40 -0.61; Si(s) 1.03 -1.22 0.04; Si(s) -1.64 -0.04 0.12"}, "run_times": ["a search for a fragment's poses with the learned potential PET-MAD (76 atoms): 124 s on 16 vCPUs (AMD EPYC).", "relaxations with a learned potential, and not DFT (76 atoms): 12 s on one shared H100.", "rev-vdW-DF2 relaxation of a slab, 6 runs (72 to 76 atoms): 31 to 141 s each on 16 vCPUs (AMD EPYC, Intel Xeon).", "rev-vdW-DF2 single point on a slab, with a search for lower electronic states, 3 runs (72 to 76 atoms): 17 to 341 s each on 16 vCPUs (AMD EPYC, Intel Xeon).", "r²SCAN+rVV10 single point on a slab, with a search for lower electronic states, 2 runs (72 to 76 atoms): 81 to 97 s each on 16 vCPUs (AMD EPYC).", "optB88-vdW single point on a slab, with a search for lower electronic states, 2 runs (72 to 76 atoms): 41 to 116 s each on 16 vCPUs (AMD EPYC, Intel Xeon).", "RPBE single point on a slab, with a search for lower electronic states, 2 runs (72 to 76 atoms): 38 to 47 s each on 16 vCPUs (Intel Xeon).", "rev-vdW-DF2 force constants of an adsorbate by finite differences in the DFT code (76 atoms): 425 s on 16 vCPUs (AMD EPYC)."]}